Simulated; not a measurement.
{"material": "amorphous Zr₀.₆Be₀.₄O₁.₆ on 4H-SiC", "family": "amorphous insulators on GaN and silicon carbide", "design": {"channel": "4H-SiC", "host": "Zr", "guest": "Be", "share": 0.4, "nitrogen": 0}, "what": "one periodic stack of amorphous Zr₀.₆Be₀.₄O₁.₆ and 4H-SiC(0001), with two interfaces", "formula": "Be16Zr24C120H24O76Si120", "method": "Quenched from the melt with the learned potential PET-MAD, and partly relaxed in r²SCAN with the channel's inner planes held. The barriers use this stack's line-up, HSE06 edges for the channel, and dielectric-dependent PBE0 edges for the vibrating glass. The channel is two mirrored halves, whose backs are capped with hydrogen and face each other across a gap.", "check_against_measurements": {"summary": "Barriers for holes were compared with 18 photoemission values from three groups, mostly of simple oxides on GaN. A change of insulator within one group's values was 0.63 eV off, against 1.03 eV for predicting no change, but among the metal oxides alone it was hardly better than predicting no change. Barriers for electrons failed the same check (1.6 eV off, no better than no change), and oxynitrides, the interface's own dipole and the other properties are unchecked.", "properties": {"barrier for holes": {"bar": "missed, with an error in a change of 0.63 eV, where 0.5 was allowed and predicting no change gives 1.03", "least_change_taken_as_resolved": "0.65 eV"}}, "failed": {"barrier for electrons": "an error in a change of 1.63 eV, against a bar of 0.50 and 1.60 for predicting no change"}}, "known_limit": "Against 12 measured cases on GaN and SiC, ten of this method's conduction edges were within about 0.8 eV, as often high as low. MgO's was about 3 eV too low, and that of an oxide of Al and Ti 1.5 eV too high. So a change in the barrier for electrons between insulators was no better than predicting none.", "caveats": ["By our own rule, a cell is partly crystallised if its cations' strongest Bragg peak is over half a perfect crystal's. Glassy ones have 0.15 to 0.4 of it, and some lie between.", "The hybrid's gaps of these glasses can miss those of real films by about 2 eV either way. Silica's is 9.9 eV against a measured 8.9 (Afanas'ev and Stesmans, 2000), and MgO's barriers on GaN are 2.3 eV for holes and 0.1 for electrons, against a measured 1.2 and 2.8 (Supardan and colleagues, 2019)."], "quench_ps": 13.8, "partly_crystallised": false, "strongest_bragg_peak_of_the_cations": 0.422, "barriers_ev": {"electrons": 0.754, "holes": 2.128}, "r2scan_gap_at_one_k_point_ev": 2.999, "largest_force_left_ev_angstrom": 0.173, "structure_from_learned_potential": {"lattice_angstrom": [[9.228, 5.328, 0.0], [-9.228, 5.328, 0.0], [0.0, 0.0, 43.54]], "sites_fractional": [["Si", 0.006, 0.5023, 0.6285], ["Si", 0.1691, 0.8338, 0.6276], ["Si", 0.006, 0.0031, 0.6278], ["Si", 0.1703, 0.3313, 0.6306], ["Si", 0.339, 0.6667, 0.6323], ["Si", 0.3311, 0.162, 0.6307], ["Si", 0.5077, 0.4963, 0.6305], ["Si", 0.6711, 0.8303, 0.6303], ["Si", 0.5028, 0.0065, 0.629], ["Si", 0.6739, 0.3362, 0.6284], ["Si", 0.8417, 0.6693, 0.6284], ["Si", 0.8324, 0.1655, 0.6304], ["C", 0.1746, 0.6679, 0.6151], ["C", 0.3352, 0.0007, 0.6143], ["C", 0.1709, 0.1682, 0.6143], ["C", 0.3393, 0.5006, 0.6171], ["C", 0.5041, 0.835, 0.6173], ["C", 0.5011, 0.3292, 0.6159], ["C", 0.6706, 0.6648, 0.6152], ["C", 0.835, 0.9992, 0.6157], ["C", 0.67, 0.1684, 0.6142], ["C", 0.839, 0.5026, 0.6141], ["C", 0.0036, 0.8355, 0.6136], ["C", 0.0027, 0.3319, 0.6161], ["Si", 0.1688, 0.6669, 0.5717], ["Si", 0.3337, 0.0006, 0.5714], ["Si", 0.1677, 0.1671, 0.5714], ["Si", 0.3343, 0.5003, 0.5726], ["Si", 0.5003, 0.8333, 0.5725], ["Si", 0.4995, 0.3323, 0.572], ["Si", 0.667, 0.6662, 0.5717], ["Si", 0.8332, 0.9998, 0.5719], ["Si", 0.6672, 0.167, 0.5713], ["Si", 0.8342, 0.5005, 0.5712], ["Si", 0.0004, 0.8337, 0.5709], ["Si", 0.0002, 0.3327, 0.5722], ["C", 0.1667, 0.5, 0.5572], ["C", 0.3333, 0.8333, 0.5572], ["C", 0.1667, 1.0, 0.5572], ["C", 0.3333, 0.3333, 0.5572], ["C", 0.5, 0.6667, 0.5572], ["C", 0.5, 0.1667, 0.5572], ["C", 0.6667, 0.5, 0.5572], ["C", 0.8333, 0.8333, 0.5572], ["C", 0.6667, 1.0, 0.5572], ["C", 0.8333, 0.3333, 0.5572], ["C", 0.0, 0.6667, 0.5572], ["C", 0.0, 0.1667, 0.5572], ["Si", 0.1667, 0.5, 0.5137], ["Si", 0.3333, 0.8333, 0.5137], ["Si", 0.1667, 1.0, 0.5137], ["Si", 0.3333, 0.3333, 0.5137], ["Si", 0.5, 0.6667, 0.5137], ["Si", 0.5, 0.1667, 0.5137], ["Si", 0.6667, 0.5, 0.5137], ["Si", 0.8333, 0.8333, 0.5137], ["Si", 0.6667, 1.0, 0.5137], ["Si", 0.8333, 0.3333, 0.5137], ["Si", 0.0, 0.6667, 0.5137], ["Si", 0.0, 0.1667, 0.5137], ["C", 0.1667, 0.6667, 0.4993], ["C", 0.3333, 0.0, 0.4993], ["C", 0.1667, 0.1667, 0.4993], ["C", 0.3333, 0.5, 0.4993], ["C", 0.5, 0.8333, 0.4993], ["C", 0.5, 0.3333, 0.4993], ["C", 0.6667, 0.6667, 0.4993], ["C", 0.8333, 0.0, 0.4993], ["C", 0.6667, 0.1667, 0.4993], ["C", 0.8333, 0.5, 0.4993], ["C", 0.0, 0.8333, 0.4993], ["C", 0.0, 0.3333, 0.4993], ["Si", 0.1667, 0.6667, 0.4559], ["Si", 0.3333, 0.0, 0.4559], ["Si", 0.1667, 0.1667, 0.4559], ["Si", 0.3333, 0.5, 0.4559], ["Si", 0.5, 0.8333, 0.4559], ["Si", 0.5, 0.3333, 0.4559], ["Si", 0.6667, 0.6667, 0.4559], ["Si", 0.8333, 0.0, 0.4559], ["Si", 0.6667, 0.1667, 0.4559], ["Si", 0.8333, 0.5, 0.4559], ["Si", 0.0, 0.8333, 0.4559], ["Si", 0.0, 0.3333, 0.4559], ["C", 1.0, 0.5, 0.4416], ["C", 0.1667, 0.8333, 0.4416], ["C", 0.0, 0.0, 0.4416], ["C", 0.1667, 0.3333, 0.4416], ["C", 0.3333, 0.6667, 0.4416], ["C", 0.3333, 0.1667, 0.4416], ["C", 0.5, 0.5, 0.4416], ["C", 0.6667, 0.8333, 0.4416], ["C", 0.5, 1.0, 0.4416], ["C", 0.6667, 0.3333, 0.4416], ["C", 0.8333, 0.6667, 0.4416], ["C", 0.8333, 0.1667, 0.4416], ["Si", 1.0, 0.5, 0.3981], ["Si", 0.1667, 0.8333, 0.3981], ["Si", 0.0, 0.0, 0.3981], ["Si", 0.1667, 0.3333, 0.3981], ["Si", 0.3333, 0.6667, 0.3981], ["Si", 0.3333, 0.1667, 0.3981], ["Si", 0.5, 0.5, 0.3981], ["Si", 0.6667, 0.8333, 0.3981], ["Si", 0.5, 1.0, 0.3981], ["Si", 0.6667, 0.3333, 0.3981], ["Si", 0.8333, 0.6667, 0.3981], ["Si", 0.8333, 0.1667, 0.3981], ["C", 0.1667, 0.6667, 0.3836], ["C", 0.3333, 0.0, 0.3836], ["C", 0.1667, 0.1667, 0.3836], ["C", 0.3333, 0.5, 0.3836], ["C", 0.5, 0.8333, 0.3836], ["C", 0.5, 0.3333, 0.3836], ["C", 0.6667, 0.6667, 0.3836], ["C", 0.8333, 0.0, 0.3836], ["C", 0.6667, 0.1667, 0.3836], ["C", 0.8333, 0.5, 0.3836], ["C", 0.0, 0.8333, 0.3836], ["C", 0.0, 0.3333, 0.3836], ["H", 0.1667, 0.6667, 0.359], ["H", 0.3333, 0.0, 0.359], ["H", 0.1667, 0.1667, 0.359], ["H", 0.3333, 0.5, 0.359], ["H", 0.5, 0.8333, 0.359], ["H", 0.5, 0.3333, 0.359], ["H", 0.6667, 0.6667, 0.359], ["H", 0.8333, 0.0, 0.359], ["H", 0.6667, 0.1667, 0.359], ["H", 0.8333, 0.5, 0.359], ["H", 0.0, 0.8333, 0.359], ["H", 0.0, 0.3333, 0.359], ["Si", 0.002, 0.5034, 0.9986], ["Si", 0.1661, 0.836, 0.9997], ["Si", 0.9989, 0.0089, 0.9995], ["Si", 0.1635, 0.338, 0.9983], ["Si", 0.3351, 0.6717, 0.0003], ["Si", 0.3299, 0.1697, 0.9986], ["Si", 0.4987, 0.5011, 0.0011], ["Si", 0.6717, 0.8387, 0.999], ["Si", 0.5028, 0.0072, 0.0002], ["Si", 0.6664, 0.3346, 0.9999], ["Si", 0.8315, 0.6689, 0.0004], ["Si", 0.8295, 0.1678, 0.0], ["C", 0.1666, 0.6696, 0.0143], ["C", 0.3328, 0.0031, 0.0135], ["C", 0.1661, 0.1726, 0.0139], ["C", 0.3307, 0.502, 0.0137], ["C", 0.5036, 0.8384, 0.0136], ["C", 0.4989, 0.3333, 0.0143], ["C", 0.6663, 0.6704, 0.0144], ["C", 0.833, 0.0036, 0.0148], ["C", 0.6672, 0.1705, 0.0152], ["C", 0.8345, 0.5029, 0.0136], ["C", 0.9996, 0.8389, 0.0131], ["C", 0.9979, 0.3354, 0.0135], ["Si", 0.1665, 0.667, 0.0577], ["Si", 0.3333, 0.0007, 0.0574], ["Si", 0.1666, 0.168, 0.0574], ["Si", 0.3322, 0.4998, 0.0575], ["Si", 0.501, 0.8343, 0.0575], ["Si", 0.4996, 0.3327, 0.0576], ["Si", 0.6667, 0.6676, 0.0578], ["Si", 0.8332, 0.0005, 0.0579], ["Si", 0.6668, 0.1673, 0.0581], ["Si", 0.8337, 0.5003, 0.0575], ["Si", 0.0001, 0.8346, 0.0574], ["Si", 0.9998, 0.3336, 0.0574], ["C", 0.1667, 0.5, 0.0722], ["C", 0.3333, 0.8333, 0.0722], ["C", 0.1667, 1.0, 0.0722], ["C", 0.3333, 0.3333, 0.0722], ["C", 0.5, 0.6667, 0.0722], ["C", 0.5, 0.1667, 0.0722], ["C", 0.6667, 0.5, 0.0722], ["C", 0.8333, 0.8333, 0.0722], ["C", 0.6667, 1.0, 0.0722], ["C", 0.8333, 0.3333, 0.0722], ["C", 0.0, 0.6667, 0.0722], ["C", 0.0, 0.1667, 0.0722], ["Si", 0.1667, 0.5, 0.1157], ["Si", 0.3333, 0.8333, 0.1157], ["Si", 0.1667, 1.0, 0.1157], ["Si", 0.3333, 0.3333, 0.1157], ["Si", 0.5, 0.6667, 0.1157], ["Si", 0.5, 0.1667, 0.1157], ["Si", 0.6667, 0.5, 0.1157], ["Si", 0.8333, 0.8333, 0.1157], ["Si", 0.6667, 1.0, 0.1157], ["Si", 0.8333, 0.3333, 0.1157], ["Si", 0.0, 0.6667, 0.1157], ["Si", 0.0, 0.1667, 0.1157], ["C", 0.1667, 0.6667, 0.1301], ["C", 0.3333, 0.0, 0.1301], ["C", 0.1667, 0.1667, 0.1301], ["C", 0.3333, 0.5, 0.1301], ["C", 0.5, 0.8333, 0.1301], ["C", 0.5, 0.3333, 0.1301], ["C", 0.6667, 0.6667, 0.1301], ["C", 0.8333, 0.0, 0.1301], ["C", 0.6667, 0.1667, 0.1301], ["C", 0.8333, 0.5, 0.1301], ["C", 0.0, 0.8333, 0.1301], ["C", 0.0, 0.3333, 0.1301], ["Si", 0.1667, 0.6667, 0.1735], ["Si", 0.3333, 0.0, 0.1735], ["Si", 0.1667, 0.1667, 0.1735], ["Si", 0.3333, 0.5, 0.1735], ["Si", 0.5, 0.8333, 0.1735], ["Si", 0.5, 0.3333, 0.1735], ["Si", 0.6667, 0.6667, 0.1735], ["Si", 0.8333, 0.0, 0.1735], ["Si", 0.6667, 0.1667, 0.1735], ["Si", 0.8333, 0.5, 0.1735], ["Si", 0.0, 0.8333, 0.1735], ["Si", 0.0, 0.3333, 0.1735], ["C", 1.0, 0.5, 0.1878], ["C", 0.1667, 0.8333, 0.1878], ["C", 0.0, 0.0, 0.1878], ["C", 0.1667, 0.3333, 0.1878], ["C", 0.3333, 0.6667, 0.1878], ["C", 0.3333, 0.1667, 0.1878], ["C", 0.5, 0.5, 0.1878], ["C", 0.6667, 0.8333, 0.1878], ["C", 0.5, 1.0, 0.1878], ["C", 0.6667, 0.3333, 0.1878], ["C", 0.8333, 0.6667, 0.1878], ["C", 0.8333, 0.1667, 0.1878], ["Si", 1.0, 0.5, 0.2313], ["Si", 0.1667, 0.8333, 0.2313], ["Si", 0.0, 0.0, 0.2313], ["Si", 0.1667, 0.3333, 0.2313], ["Si", 0.3333, 0.6667, 0.2313], ["Si", 0.3333, 0.1667, 0.2313], ["Si", 0.5, 0.5, 0.2313], ["Si", 0.6667, 0.8333, 0.2313], ["Si", 0.5, 1.0, 0.2313], ["Si", 0.6667, 0.3333, 0.2313], ["Si", 0.8333, 0.6667, 0.2313], ["Si", 0.8333, 0.1667, 0.2313], ["C", 0.1667, 0.6667, 0.2458], ["C", 0.3333, 0.0, 0.2458], ["C", 0.1667, 0.1667, 0.2458], ["C", 0.3333, 0.5, 0.2458], ["C", 0.5, 0.8333, 0.2458], ["C", 0.5, 0.3333, 0.2458], ["C", 0.6667, 0.6667, 0.2458], ["C", 0.8333, 0.0, 0.2458], ["C", 0.6667, 0.1667, 0.2458], ["C", 0.8333, 0.5, 0.2458], ["C", 0.0, 0.8333, 0.2458], ["C", 0.0, 0.3333, 0.2458], ["H", 0.1667, 0.6667, 0.2704], ["H", 0.3333, 0.0, 0.2704], ["H", 0.1667, 0.1667, 0.2704], ["H", 0.3333, 0.5, 0.2704], ["H", 0.5, 0.8333, 0.2704], ["H", 0.5, 0.3333, 0.2704], ["H", 0.6667, 0.6667, 0.2704], ["H", 0.8333, 0.0, 0.2704], ["H", 0.6667, 0.1667, 0.2704], ["H", 0.8333, 0.5, 0.2704], ["H", 0.0, 0.8333, 0.2704], ["H", 0.0, 0.3333, 0.2704], ["O", 0.3172, 0.1712, 0.8151], ["Zr", 0.9575, 0.6002, 0.6997], ["Zr", 0.9632, 0.2393, 0.8228], ["Zr", 0.6745, 0.0276, 0.8825], ["Zr", 0.0964, 0.0096, 0.8156], ["O", 0.309, 0.1425, 0.6686], ["O", 0.9817, 0.288, 0.773], ["O", 0.7157, 0.2343, 0.797], ["O", 0.2886, 0.432, 0.7818], ["O", 0.0695, 0.1669, 0.8471], ["O", 0.1743, 0.3175, 0.6678], ["Zr", 0.6743, 0.1724, 0.6986], ["O", 0.8305, 0.215, 0.8585], ["O", 0.1061, 0.8315, 0.8064], ["Zr", 0.3111, 0.9608, 0.6972], ["Be", 0.3286, 0.4659, 0.7447], ["Be", 0.6724, 0.1798, 0.9473], ["O", 0.5296, 0.4919, 0.6686], ["O", 0.3639, 0.6327, 0.7292], ["Zr", 0.6869, 0.7943, 0.8149], ["O", 0.701, 0.63, 0.8523], ["O", 0.8302, 0.6636, 0.9626], ["O", 0.4683, 0.9479, 0.7201], ["O", 0.1684, 0.9915, 0.8611], ["O", 0.4981, 0.0306, 0.6663], ["Be", 0.278, 0.554, 0.8041], ["O", 0.9003, 0.8843, 0.8429], ["O", 0.5603, 0.8866, 0.9165], ["O", 0.1807, 0.1445, 0.9141], ["O", 0.861, 0.3884, 0.7158], ["O", 0.4023, 0.0085, 0.7767], ["Zr", 0.481, 0.6217, 0.8721], ["O", 0.9618, 0.7779, 0.7234], ["Zr", 0.0676, 0.6321, 0.8149], ["O", 0.8111, 0.0355, 0.8084], ["O", 0.3587, 0.0128, 0.9105], ["O", 0.5036, 0.4982, 0.9644], ["O", 0.8577, 0.8502, 0.7797], ["O", 0.1663, 0.8383, 0.6647], ["O", 0.5511, 0.2671, 0.7127], ["Be", 0.0845, 0.4289, 0.9415], ["O", 0.513, 0.0237, 0.9623], ["Zr", 0.7875, 0.6562, 0.7574], ["Be", 0.8409, 0.7585, 0.8662], ["Be", 0.6158, 0.7821, 0.9308], ["O", 0.6337, 0.5912, 0.7899], ["O", 0.0619, 0.454, 0.9044], ["O", 0.8077, 0.151, 0.962], ["Zr", 0.4385, 0.4132, 0.8137], ["O", 0.601, 0.8607, 0.7767], ["O", 0.7078, 0.2066, 0.9105], ["Zr", 0.4172, 0.8335, 0.7612], ["Zr", 0.3618, 0.8418, 0.9344], ["O", 0.354, 0.6629, 0.6711], ["O", 0.7439, 0.1285, 0.7388], ["Be", 0.3435, 0.1594, 0.9224], ["O", 0.6758, 0.809, 0.6682], ["O", 0.3433, 0.6654, 0.8936], ["O", 0.1841, 0.7243, 0.7137], ["O", 0.0165, 0.5047, 0.9607], ["Be", 0.7272, 0.5027, 0.8421], ["Zr", 0.0228, 0.0384, 0.8853], ["Be", 0.6253, 0.4111, 0.6907], ["Zr", 0.5146, 0.1616, 0.8125], ["O", 0.3021, 0.1679, 0.9614], ["O", 0.8217, 0.524, 0.9107], ["O", 0.6975, 0.7734, 0.7269], ["O", 0.4774, 0.2776, 0.7694], ["O", 0.4643, 0.4634, 0.7295], ["O", 0.0162, 0.5201, 0.6652], ["O", 0.2553, 0.679, 0.788], ["Zr", 0.8441, 0.0289, 0.7625], ["O", 0.8628, 0.6847, 0.6661], ["O", 0.1118, 0.458, 0.8217], ["O", 0.7281, 0.5367, 0.7159], ["O", 0.631, 0.8472, 0.8573], ["O", 0.603, 0.6517, 0.9122], ["O", 0.6895, 0.3484, 0.6656], ["Zr", 0.984, 0.7101, 0.9301], ["O", 0.167, 0.7419, 0.9075], ["O", 0.0719, 0.131, 0.7821], ["O", 0.341, 0.6855, 0.9629], ["O", 0.012, 0.0093, 0.6656], ["Be", 0.8413, 0.0258, 0.9469], ["O", 0.1876, 0.3218, 0.7324], ["Zr", 0.1624, 0.1787, 0.7006], ["O", 0.1641, 0.8292, 0.9617], ["Be", 0.1572, 0.1753, 0.9485], ["O", 0.9609, 0.0452, 0.721], ["O", 0.5945, 0.3651, 0.8299], ["O", 0.4773, 0.3056, 0.9119], ["Be", 0.5118, 0.3488, 0.7377], ["O", 0.1476, 0.3325, 0.9593], ["Be", 0.1386, 0.2897, 0.7675], ["Zr", 0.8679, 0.8557, 0.6959], ["O", 0.8058, 0.1545, 0.6674], ["O", 0.7015, 0.8582, 0.961], ["Be", 0.1831, 0.6182, 0.8879], ["O", 0.9953, 0.0386, 0.9616], ["O", 0.1795, 0.6981, 0.8542], ["O", 0.4919, 0.0288, 0.8502], ["O", 0.2641, 0.0758, 0.7284], ["Be", 0.2771, 0.6612, 0.7028], ["Zr", 0.8353, 0.3391, 0.7611], ["Zr", 0.5245, 0.6358, 0.7009], ["O", 0.9326, 0.8125, 0.8976], ["Be", 0.3674, 0.1172, 0.7582], ["O", 0.8495, 0.0338, 0.9082], ["Zr", 0.8648, 0.3853, 0.887], ["Zr", 0.6167, 0.4711, 0.9317], ["O", 0.4501, 0.6297, 0.8217], ["Zr", 0.2872, 0.9106, 0.8697], ["O", 0.8993, 0.5519, 0.7745], ["O", 0.6651, 0.3214, 0.9621], ["O", 0.3875, 0.4216, 0.857], ["O", 0.8766, 0.5075, 0.847]]}, "structure_after_r2scan": {"lattice_angstrom": [[9.228, 5.328, 0.0], [-9.228, 5.328, 0.0], [0.0, 0.0, 43.54]], "sites_fractional": [["Si", 0.0046, 0.4984, 0.6279], ["Si", 0.1728, 0.834, 0.6307], ["Si", 0.0063, 0.0015, 0.6292], ["Si", 0.1694, 0.3301, 0.6304], ["Si", 0.3395, 0.6643, 0.6336], ["Si", 0.3309, 0.1631, 0.6295], ["Si", 0.5054, 0.4936, 0.6293], ["Si", 0.6703, 0.8271, 0.6311], ["Si", 0.5063, 0.0052, 0.6297], ["Si", 0.6747, 0.337, 0.6272], ["Si", 0.8415, 0.667, 0.6291], ["Si", 0.8373, 0.1656, 0.6289], ["C", 0.1745, 0.6674, 0.6165], ["C", 0.3373, 0.9998, 0.6153], ["C", 0.169, 0.1664, 0.6143], ["C", 0.3384, 0.4991, 0.617], ["C", 0.5044, 0.8334, 0.6179], ["C", 0.5016, 0.3283, 0.6148], ["C", 0.6705, 0.6631, 0.6154], ["C", 0.8354, 0.9965, 0.616], ["C", 0.672, 0.1681, 0.6144], ["C", 0.8395, 0.5022, 0.6136], ["C", 0.0063, 0.8346, 0.6153], ["C", 0.0043, 0.3313, 0.6149], ["Si", 0.169, 0.6673, 0.5724], ["Si", 0.3337, 0.9998, 0.5719], ["Si", 0.1668, 0.1665, 0.5715], ["Si", 0.334, 0.5001, 0.5726], ["Si", 0.5004, 0.8329, 0.5728], ["Si", 0.4996, 0.332, 0.5715], ["Si", 0.6673, 0.666, 0.5719], ["Si", 0.8333, 0.999, 0.5721], ["Si", 0.6674, 0.1668, 0.5713], ["Si", 0.8343, 0.5008, 0.571], ["Si", 0.0014, 0.8336, 0.5718], ["Si", 0.0008, 0.3326, 0.5717], ["C", 0.1667, 0.5, 0.5572], ["C", 0.3333, 0.8333, 0.5572], ["C", 0.1667, 1.0, 0.5572], ["C", 0.3333, 0.3333, 0.5572], ["C", 0.5, 0.6667, 0.5572], ["C", 0.5, 0.1667, 0.5572], ["C", 0.6667, 0.5, 0.5572], ["C", 0.8333, 0.8333, 0.5572], ["C", 0.6667, 1.0, 0.5572], ["C", 0.8333, 0.3333, 0.5572], ["C", 0.0, 0.6667, 0.5572], ["C", 0.0, 0.1667, 0.5572], ["Si", 0.1667, 0.5, 0.5137], ["Si", 0.3333, 0.8333, 0.5137], ["Si", 0.1667, 1.0, 0.5137], ["Si", 0.3333, 0.3333, 0.5137], ["Si", 0.5, 0.6667, 0.5137], ["Si", 0.5, 0.1667, 0.5137], ["Si", 0.6667, 0.5, 0.5137], ["Si", 0.8333, 0.8333, 0.5137], ["Si", 0.6667, 1.0, 0.5137], ["Si", 0.8333, 0.3333, 0.5137], ["Si", 0.0, 0.6667, 0.5137], ["Si", 0.0, 0.1667, 0.5137], ["C", 0.1667, 0.6667, 0.4993], ["C", 0.3333, 0.0, 0.4993], ["C", 0.1667, 0.1667, 0.4993], ["C", 0.3333, 0.5, 0.4993], ["C", 0.5, 0.8333, 0.4993], ["C", 0.5, 0.3333, 0.4993], ["C", 0.6667, 0.6667, 0.4993], ["C", 0.8333, 0.0, 0.4993], ["C", 0.6667, 0.1667, 0.4993], ["C", 0.8333, 0.5, 0.4993], ["C", 0.0, 0.8333, 0.4993], ["C", 0.0, 0.3333, 0.4993], ["Si", 0.1667, 0.6667, 0.4559], ["Si", 0.3333, 0.0, 0.4559], ["Si", 0.1667, 0.1667, 0.4559], ["Si", 0.3333, 0.5, 0.4559], ["Si", 0.5, 0.8333, 0.4559], ["Si", 0.5, 0.3333, 0.4559], ["Si", 0.6667, 0.6667, 0.4559], ["Si", 0.8333, 0.0, 0.4559], ["Si", 0.6667, 0.1667, 0.4559], ["Si", 0.8333, 0.5, 0.4559], ["Si", 0.0, 0.8333, 0.4559], ["Si", 0.0, 0.3333, 0.4559], ["C", 1.0, 0.5, 0.4416], ["C", 0.1667, 0.8333, 0.4416], ["C", 0.0, 0.0, 0.4416], ["C", 0.1667, 0.3333, 0.4416], ["C", 0.3333, 0.6667, 0.4416], ["C", 0.3333, 0.1667, 0.4416], ["C", 0.5, 0.5, 0.4416], ["C", 0.6667, 0.8333, 0.4416], ["C", 0.5, 1.0, 0.4416], ["C", 0.6667, 0.3333, 0.4416], ["C", 0.8333, 0.6667, 0.4416], ["C", 0.8333, 0.1667, 0.4416], ["Si", 1.0, 0.5, 0.3981], ["Si", 0.1667, 0.8333, 0.3981], ["Si", 0.0, 0.0, 0.3981], ["Si", 0.1667, 0.3333, 0.3981], ["Si", 0.3333, 0.6667, 0.3981], ["Si", 0.3333, 0.1667, 0.3981], ["Si", 0.5, 0.5, 0.3981], ["Si", 0.6667, 0.8333, 0.3981], ["Si", 0.5, 1.0, 0.3981], ["Si", 0.6667, 0.3333, 0.3981], ["Si", 0.8333, 0.6667, 0.3981], ["Si", 0.8333, 0.1667, 0.3981], ["C", 0.1667, 0.6667, 0.3836], ["C", 0.3333, 0.0, 0.3836], ["C", 0.1667, 0.1667, 0.3836], ["C", 0.3333, 0.5, 0.3836], ["C", 0.5, 0.8333, 0.3836], ["C", 0.5, 0.3333, 0.3836], ["C", 0.6667, 0.6667, 0.3836], ["C", 0.8333, 0.0, 0.3836], ["C", 0.6667, 0.1667, 0.3836], ["C", 0.8333, 0.5, 0.3836], ["C", 0.0, 0.8333, 0.3836], ["C", 0.0, 0.3333, 0.3836], ["H", 0.1667, 0.6667, 0.359], ["H", 0.3333, 0.0, 0.359], ["H", 0.1667, 0.1667, 0.359], ["H", 0.3333, 0.5, 0.359], ["H", 0.5, 0.8333, 0.359], ["H", 0.5, 0.3333, 0.359], ["H", 0.6667, 0.6667, 0.359], ["H", 0.8333, 0.0, 0.359], ["H", 0.6667, 0.1667, 0.359], ["H", 0.8333, 0.5, 0.359], ["H", 0.0, 0.8333, 0.359], ["H", 0.0, 0.3333, 0.359], ["Si", 0.9975, 0.5007, 0.9993], ["Si", 0.1597, 0.8318, 0.0004], ["Si", 0.9931, 0.0048, 0.9995], ["Si", 0.159, 0.3349, 0.9983], ["Si", 0.3307, 0.6695, 0.0004], ["Si", 0.3234, 0.1665, 0.9981], ["Si", 0.4949, 0.4981, 0.0011], ["Si", 0.6649, 0.8342, 0.9988], ["Si", 0.4993, 0.0058, 0.0013], ["Si", 0.6619, 0.3318, 0.9998], ["Si", 0.8281, 0.6662, 0.0001], ["Si", 0.8251, 0.1639, 0.9998], ["C", 0.1625, 0.6667, 0.0147], ["C", 0.328, 0.0007, 0.0134], ["C", 0.1611, 0.1695, 0.0139], ["C", 0.3274, 0.5, 0.0136], ["C", 0.4993, 0.8362, 0.0139], ["C", 0.4942, 0.33, 0.0141], ["C", 0.6628, 0.6674, 0.0141], ["C", 0.8276, 0.9996, 0.0146], ["C", 0.6645, 0.1689, 0.0154], ["C", 0.8303, 0.5002, 0.0137], ["C", 0.9949, 0.8362, 0.0134], ["C", 0.9937, 0.3325, 0.0134], ["Si", 0.1658, 0.6664, 0.0578], ["Si", 0.3323, 0.0003, 0.0574], ["Si", 0.1658, 0.1676, 0.0574], ["Si", 0.3316, 0.4994, 0.0574], ["Si", 0.5004, 0.8339, 0.0576], ["Si", 0.4987, 0.3318, 0.0575], ["Si", 0.6663, 0.6672, 0.0576], ["Si", 0.8322, 0.9997, 0.0578], ["Si", 0.6666, 0.1672, 0.0582], ["Si", 0.8329, 0.4998, 0.0575], ["Si", 0.999, 0.8341, 0.0575], ["Si", 0.9989, 0.3329, 0.0573], ["C", 0.1667, 0.5, 0.0722], ["C", 0.3333, 0.8333, 0.0722], ["C", 0.1667, 1.0, 0.0722], ["C", 0.3333, 0.3333, 0.0722], ["C", 0.5, 0.6667, 0.0722], ["C", 0.5, 0.1667, 0.0722], ["C", 0.6667, 0.5, 0.0722], ["C", 0.8333, 0.8333, 0.0722], ["C", 0.6667, 1.0, 0.0722], ["C", 0.8333, 0.3333, 0.0722], ["C", 0.0, 0.6667, 0.0722], ["C", 0.0, 0.1667, 0.0722], ["Si", 0.1667, 0.5, 0.1157], ["Si", 0.3333, 0.8333, 0.1157], ["Si", 0.1667, 1.0, 0.1157], ["Si", 0.3333, 0.3333, 0.1157], ["Si", 0.5, 0.6667, 0.1157], ["Si", 0.5, 0.1667, 0.1157], ["Si", 0.6667, 0.5, 0.1157], ["Si", 0.8333, 0.8333, 0.1157], ["Si", 0.6667, 1.0, 0.1157], ["Si", 0.8333, 0.3333, 0.1157], ["Si", 0.0, 0.6667, 0.1157], ["Si", 0.0, 0.1667, 0.1157], ["C", 0.1667, 0.6667, 0.1301], ["C", 0.3333, 0.0, 0.1301], ["C", 0.1667, 0.1667, 0.1301], ["C", 0.3333, 0.5, 0.1301], ["C", 0.5, 0.8333, 0.1301], ["C", 0.5, 0.3333, 0.1301], ["C", 0.6667, 0.6667, 0.1301], ["C", 0.8333, 0.0, 0.1301], ["C", 0.6667, 0.1667, 0.1301], ["C", 0.8333, 0.5, 0.1301], ["C", 0.0, 0.8333, 0.1301], ["C", 0.0, 0.3333, 0.1301], ["Si", 0.1667, 0.6667, 0.1735], ["Si", 0.3333, 0.0, 0.1735], ["Si", 0.1667, 0.1667, 0.1735], ["Si", 0.3333, 0.5, 0.1735], ["Si", 0.5, 0.8333, 0.1735], ["Si", 0.5, 0.3333, 0.1735], ["Si", 0.6667, 0.6667, 0.1735], ["Si", 0.8333, 0.0, 0.1735], ["Si", 0.6667, 0.1667, 0.1735], ["Si", 0.8333, 0.5, 0.1735], ["Si", 0.0, 0.8333, 0.1735], ["Si", 0.0, 0.3333, 0.1735], ["C", 1.0, 0.5, 0.1878], ["C", 0.1667, 0.8333, 0.1878], ["C", 0.0, 0.0, 0.1878], ["C", 0.1667, 0.3333, 0.1878], ["C", 0.3333, 0.6667, 0.1878], ["C", 0.3333, 0.1667, 0.1878], ["C", 0.5, 0.5, 0.1878], ["C", 0.6667, 0.8333, 0.1878], ["C", 0.5, 1.0, 0.1878], ["C", 0.6667, 0.3333, 0.1878], ["C", 0.8333, 0.6667, 0.1878], ["C", 0.8333, 0.1667, 0.1878], ["Si", 1.0, 0.5, 0.2313], ["Si", 0.1667, 0.8333, 0.2313], ["Si", 0.0, 0.0, 0.2313], ["Si", 0.1667, 0.3333, 0.2313], ["Si", 0.3333, 0.6667, 0.2313], ["Si", 0.3333, 0.1667, 0.2313], ["Si", 0.5, 0.5, 0.2313], ["Si", 0.6667, 0.8333, 0.2313], ["Si", 0.5, 1.0, 0.2313], ["Si", 0.6667, 0.3333, 0.2313], ["Si", 0.8333, 0.6667, 0.2313], ["Si", 0.8333, 0.1667, 0.2313], ["C", 0.1667, 0.6667, 0.2458], ["C", 0.3333, 0.0, 0.2458], ["C", 0.1667, 0.1667, 0.2458], ["C", 0.3333, 0.5, 0.2458], ["C", 0.5, 0.8333, 0.2458], ["C", 0.5, 0.3333, 0.2458], ["C", 0.6667, 0.6667, 0.2458], ["C", 0.8333, 0.0, 0.2458], ["C", 0.6667, 0.1667, 0.2458], ["C", 0.8333, 0.5, 0.2458], ["C", 0.0, 0.8333, 0.2458], ["C", 0.0, 0.3333, 0.2458], ["H", 0.1667, 0.6667, 0.2704], ["H", 0.3333, 0.0, 0.2704], ["H", 0.1667, 0.1667, 0.2704], ["H", 0.3333, 0.5, 0.2704], ["H", 0.5, 0.8333, 0.2704], ["H", 0.5, 0.3333, 0.2704], ["H", 0.6667, 0.6667, 0.2704], ["H", 0.8333, 0.0, 0.2704], ["H", 0.6667, 0.1667, 0.2704], ["H", 0.8333, 0.5, 0.2704], ["H", 0.0, 0.8333, 0.2704], ["H", 0.0, 0.3333, 0.2704], ["O", 0.2933, 0.1449, 0.7989], ["Zr", 0.9631, 0.5818, 0.7004], ["Zr", 0.9193, 0.2083, 0.8202], ["Zr", 0.6485, 0.994, 0.8817], ["Zr", 0.0512, 0.9772, 0.8119], ["O", 0.3082, 0.1501, 0.6671], ["O", 0.9136, 0.2535, 0.7724], ["O", 0.6872, 0.1913, 0.804], ["O", 0.2491, 0.4058, 0.78], ["O", 0.0322, 0.1356, 0.8449], ["O", 0.167, 0.3145, 0.6677], ["Zr", 0.6989, 0.1908, 0.6946], ["O", 0.8035, 0.1801, 0.86], ["O", 0.0682, 0.7995, 0.8057], ["Zr", 0.337, 0.008, 0.6968], ["Be", 0.2794, 0.4371, 0.7422], ["Be", 0.664, 0.1726, 0.9475], ["O", 0.518, 0.4757, 0.6672], ["O", 0.3634, 0.6117, 0.7314], ["Zr", 0.6561, 0.7713, 0.8138], ["O", 0.6827, 0.5972, 0.8534], ["O", 0.8293, 0.6595, 0.9622], ["O", 0.3828, 0.8617, 0.7176], ["O", 0.1623, 0.9904, 0.8553], ["O", 0.5154, 0.034, 0.6675], ["Be", 0.2431, 0.5235, 0.804], ["O", 0.8763, 0.8569, 0.8437], ["O", 0.5212, 0.8557, 0.9157], ["O", 0.1592, 0.1335, 0.9129], ["O", 0.8249, 0.3806, 0.7197], ["O", 0.3908, 0.9879, 0.7769], ["Zr", 0.4566, 0.5778, 0.8698], ["O", 0.9278, 0.7363, 0.7245], ["Zr", 0.0318, 0.5995, 0.8145], ["O", 0.7751, 0.9988, 0.8086], ["O", 0.324, 0.0008, 0.9106], ["O", 0.4975, 0.4924, 0.9645], ["O", 0.8389, 0.8311, 0.7807], ["O", 0.1846, 0.8451, 0.6686], ["O", 0.5206, 0.2306, 0.7066], ["Be", 0.0688, 0.4163, 0.9417], ["O", 0.5087, 0.0256, 0.9633], ["Zr", 0.7675, 0.6388, 0.7579], ["Be", 0.8252, 0.7284, 0.8661], ["Be", 0.5888, 0.7619, 0.9307], ["O", 0.6047, 0.5699, 0.789], ["O", 0.033, 0.4313, 0.9058], ["O", 0.7997, 0.1433, 0.9618], ["Zr", 0.4112, 0.3901, 0.8083], ["O", 0.5752, 0.8369, 0.7755], ["O", 0.6812, 0.1785, 0.9109], ["Zr", 0.3827, 0.8016, 0.7621], ["Zr", 0.3498, 0.8525, 0.9379], ["O", 0.355, 0.6577, 0.672], ["O", 0.6931, 0.1009, 0.7364], ["Be", 0.3228, 0.1523, 0.9208], ["O", 0.6745, 0.8024, 0.6691], ["O", 0.3028, 0.5912, 0.8868], ["O", 0.1418, 0.6368, 0.7188], ["O", 0.0091, 0.5022, 0.9611], ["Be", 0.6946, 0.4659, 0.8415], ["Zr", 0.004, 0.0175, 0.883], ["Be", 0.59, 0.3876, 0.6864], ["Zr", 0.4851, 0.1258, 0.815], ["O", 0.2885, 0.1607, 0.961], ["O", 0.8056, 0.5013, 0.9114], ["O", 0.6855, 0.7565, 0.7274], ["O", 0.5182, 0.2687, 0.7646], ["O", 0.3746, 0.3782, 0.7236], ["O", 0.0013, 0.4967, 0.6646], ["O", 0.2251, 0.6546, 0.79], ["Zr", 0.806, 0.0074, 0.7604], ["O", 0.8581, 0.6762, 0.667], ["O", 0.0779, 0.4277, 0.8209], ["O", 0.6377, 0.4951, 0.7198], ["O", 0.6019, 0.8142, 0.8572], ["O", 0.5855, 0.6363, 0.9117], ["O", 0.6893, 0.354, 0.6649], ["Zr", 0.976, 0.68, 0.9302], ["O", 0.1721, 0.7227, 0.9094], ["O", 0.027, 0.1188, 0.7827], ["O", 0.3354, 0.6868, 0.9631], ["O", 0.0102, 0.005, 0.6674], ["Be", 0.8268, 0.0099, 0.9464], ["O", 0.1197, 0.3126, 0.7318], ["Zr", 0.1556, 0.1913, 0.703], ["O", 0.1527, 0.8206, 0.9624], ["Be", 0.1413, 0.1641, 0.9479], ["O", 0.9395, 0.0262, 0.723], ["O", 0.5592, 0.3319, 0.8283], ["O", 0.4597, 0.2999, 0.9109], ["Be", 0.4993, 0.3329, 0.7323], ["O", 0.1372, 0.3257, 0.9594], ["Be", 0.0818, 0.2745, 0.7665], ["Zr", 0.8593, 0.8439, 0.6958], ["O", 0.8267, 0.1631, 0.6665], ["O", 0.6847, 0.848, 0.9604], ["Be", 0.1606, 0.5887, 0.8873], ["O", 0.9839, 0.031, 0.9618], ["O", 0.1349, 0.6696, 0.856], ["O", 0.4569, 0.9929, 0.8526], ["O", 0.2538, 0.0757, 0.7311], ["Be", 0.294, 0.688, 0.7046], ["Zr", 0.7456, 0.2987, 0.7636], ["Zr", 0.5104, 0.6024, 0.7033], ["O", 0.9379, 0.7891, 0.8956], ["Be", 0.3448, 0.1112, 0.7644], ["O", 0.8261, 0.0026, 0.9078], ["Zr", 0.8374, 0.3539, 0.8869], ["Zr", 0.6044, 0.4633, 0.931], ["O", 0.421, 0.6019, 0.8204], ["Zr", 0.2496, 0.8833, 0.8706], ["O", 0.8512, 0.514, 0.7785], ["O", 0.6592, 0.3164, 0.9621], ["O", 0.3595, 0.3794, 0.8509], ["O", 0.8401, 0.4647, 0.847]]}, "definitions": "The barrier for holes is the channel's valence edge less the insulator's, and that for electrons is the insulator's conduction edge less the channel's. By our own rule, the glass's valence edge passes over one filled level for every 20 anions, which in oxides usually puts it 0.2 to 0.7 eV under the highest, and with nitrogen can put it further. Its conduction edge passes over up to as many empty levels that are spread over fewer than ten atoms.", "run_times": ["r²SCAN and HSE06 on the channel's crystal (8 atoms): 8 s on 16 vCPUs (Intel Xeon).", "melt, quench and vibrations of the glass with PET-MAD, 6 runs (112 atoms): 928 to 2,908 s each on 4 vCPUs (AMD EPYC, Intel Xeon).", "r²SCAN relaxation of the glass in the DFT code, 6 runs (112 atoms): 123 to 518 s each on 16 vCPUs (AMD EPYC, Intel Xeon).", "levels of the glass in the DFT code, once with HSE06 and twice with dielectric-dependent PBE0, 6 runs (112 atoms): 286 to 449 s each on 16 vCPUs (AMD EPYC, Intel Xeon).", "melt and quench of the insulator on the channel with PET-MAD, 10 runs (284 atoms): 678 to 1,928 s each on 16 vCPUs (Intel Xeon).", "r²SCAN relaxation of the stack in the DFT code, 10 runs (380 atoms): 166 to 550 s each on 16 vCPUs (AMD EPYC, Intel Xeon)."]}